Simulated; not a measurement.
{"formula": "Pt3Te2", "space_group": "R32", "property": "phonon-limited electrical resistivity", "method": {"name": "Harmonic phonons and their coupling to the electrons by linear response in r²SCAN, without spin–orbit coupling, and then the Boltzmann equation, whose result our own script scales to the converged plasma energy", "program": "dft", "known_error": "In our tests it gave 0.35 to 1.6 times the measured resistivities of 37 compounds, and typically 0.85 times."}, "notes": ["The mesh of phonons stands for a supercell 14 Å wide. The electrons' smearing of 0.4 eV, with which the phonons were calculated, can hide a weak charge-density wave. For the sums over the Fermi surface, the phonons and their coupling were interpolated onto a much denser mesh.", "The resistivity that is given without an axis is the inverse of the conductivity's mean over directions, the mean free path is a mean too, and the plasma energy a root mean square.", "Spin–orbit coupling is left out, which may matter with Pt.", "In our tests on 20 superconductors, λ in r²SCAN was typically 1.5 times the value inferred from experiment."], "caution": "Some of these results are doubtful; see the notes after them.", "values": {"resistivity_300K_microohm_cm": 21, "resistivity_by_axis_300K_microohm_cm": {"a": 21, "c": 23}, "resistivity_rise_300K_percent_per_K": 0.35, "resistivity_77K_microohm_cm": 4.1, "resistivity_of_8nm_wire_along_best_of_three_axes_300K_microohm_cm": 46, "current_weighted_mean_free_path_300K_nm": 11, "drude_lifetime_300K_fs": 16, "electronic_thermal_conductivity_by_wiedemann_franz_300K_W_per_m_K": 35, "plasma_energy_eV": 3.8, "plasma_energy_by_axis_eV": {"a": 3.8, "c": 3.8}, "root_mean_square_fermi_speed_1e6_m_per_s": 0.58, "states_of_both_spins_at_fermi_level_per_eV_per_atom": 0.34, "electron_phonon_coupling_lambda": 0.26, "transport_electron_phonon_coupling": 0.27, "phonon_energy_below_which_half_of_the_transport_coupling_lies_meV": 11, "phonon_energy_below_which_half_of_the_resistivity_at_77K_lies_meV": 9.6}, "structure": {"cell": {"a": 6.756, "c": 8.073}, "sites": [["Pt", "9d", 0.2444, 0, 0], ["Te", "6c", 0, 0, 0.2677]], "relaxed_in": "r²SCAN", "starting_structure": "a calculated one from the Alexandria database"}, "ground_state": {"method": "r²SCAN", "program": "dft", "energy_above_hull_meV_per_atom": 42, "magnetic_order": "none"}, "notes_on_the_results": {"notes": ["The density of states is averaged over much less than 0.1 eV, and a mean over that range differs from it.", "In μΩ cm, the resistivity is 1207 times the transport coupling, λ_tr, over the square of the plasma energy in eV, times 0.98 for how fully 300 K excites the phonons, and times 0.95 for the rest: the current favours the states that scatter least, and the bands change within kT of the Fermi level. The rise with temperature and the value at 77 K are by Ziman's formula, which at 77 K lay 10 to 80% above the full Boltzmann equation in our tests.", "The wire is a square one along a, the best of three directions at right angles, whose walls scatter every electron diffusely. Wires in other directions may differ: in our two tests on cubic metals, they gave up to 7% more in NiAl, and about twice as much in ReO₃.", "The mean free path isn't scaled to the converged plasma energy, and its convergence with the mesh for the Fermi surface wasn't checked. With an eighth of the points on the mesh for the Fermi surface, the resistivity comes out 1% higher, and the wire's differs by 1%. The full mesh's density of states is within 3% of the converged one. The phonons' own mesh wasn't refined. The phonons were calculated directly at none of the wavevectors that would double the primitive cell, so an instability there could be missed."]}, "run_times": {"this_property": ["r²SCAN single point, 2 runs (5 atoms): 5 s (108 k-points) and 22 s (864 k-points) on 4 vCPUs (Intel Xeon).", "r²SCAN relaxation (5 atoms, 500 k-points, 4 steps): 18 s on 4 vCPUs (Intel Xeon).", "r²SCAN DFPT electron–phonon coupling with its ground state, Boltzmann resistivity and Eliashberg equations (5 atoms, 6×6×6 k-mesh, 3×3×3 q-mesh, 18×18×18 fine k- and q-mesh): 6.9 min on 60 vCPUs (Intel Xeon).", "Together these used 7.0 vCPU-hours."]}}